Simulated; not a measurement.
{"series": "H₂S through openings in monolayer h-BN", "what_changes": "the opening", "about": "These values are gathered from the members' own records, and the series may have further members that aren't given here. A pair of members is compared in the methods that have both. The methods disagree on it if two put it in opposite orders, each by more than any stated margin, and it's otherwise too close to tell if one is within that margin. Signs are counted likewise. A percentage is null where the mean size is within the margin. Agreement between methods doesn't show that they're right.", "quantities": [{"quantity": "the highest saddle on the lowest way through that was found, over the free gas and the empty sheet (negative where it's no barrier to a molecule that comes from the gas), in eV", "methods_and_checks": ["Plane-wave PAW DFT in VASP 6.6.1, on a neutral, free-standing sheet. r²SCAN+rVV10 (in TaS₂ and NbS₂, rev-vdW-DF2) relaxed the minima and paths, which the learned potential PET-MAD-S 1.6 proposed, and the other functionals are single points at its structures. Energies are static, with no zero-point terms. This kind missed four of its five marks against measurements, in r²SCAN+rVV10, one of them only for want of two rates. The barriers out of bilayer silica's cage for Ar, Kr and Xe are 1% under, 11% over and 22% over those that we infer from release temperatures on Ru (Zhong et al., Adv. Funct. Mater. 29, 1806583), so their rise from Ar to Xe is 57% too steep. Ten wells on graphene are 19% deeper in all than values scaled from graphite's, and neon's twice as deep. Three wells' heights are within 4%. Of twelve measured limits on rates through perfect sheets, ten are met, and for two we have no rate. We found no measured barrier for a known vacancy, boundary or hole, so those are unchecked. The search can miss a lower path or minimum. Eight random cases were searched again, harder and from another seed: seven gave the same within 2 meV, and one a top 16% higher. In cells 1.8 times as large, three cases on graphene and h-BN had tops and wells within 7%. The other functionals are at the main one's lattice constant, so part of their spread is strain. In graphene and h-BN, RPBE gains about 0.8 eV for each Å by which the sheet's bonds lengthen in all, which can be most of a low barrier, and rev-vdW-DF2 a third of that. On the chalcogenides that turns the relaxations' noise into up to 0.01 eV, or all of helium's well. "], "members": [{"member": "a four-atom hole (one N and its three neighbours) whose 6 rim atoms are replaced by O", "r²SCAN+rVV10": 2.22, "HSE06+D3(BJ)": 2.29, "rev-vdW-DF2": 2.18, "RPBE+D3(0)": 2.36}, {"member": "a six-atom hole (one ring) whose 6 rim atoms each carry one H", "note": "At the top the sheet's bonds are 0.62 Å longer in all than when it is empty. By a fit across our cases, that alone lowers RPBE+D3(0)'s value by about 0.5 eV, as the sheet isn't at its own lattice constant, so the spread here isn't that of the fully relaxed methods.", "r²SCAN+rVV10": 2.06, "HSE06+D3(BJ)": 2.16, "rev-vdW-DF2": 1.9, "RPBE+D3(0)": 1.76}, {"member": "a triangular nine-atom hole (six B and three N) whose 9 rim atoms each carry one H", "note": "In r²SCAN+rVV10 the top lies under the free gas, so it's a barrier only to a molecule that has settled in a well. At the top the sheet's bonds are 0.08 Å longer in all than when it is empty. By a fit across our cases, that alone lowers RPBE+D3(0)'s value by about 0.1 eV, as the sheet isn't at its own lattice constant, so the spread here isn't that of the fully relaxed methods.", "r²SCAN+rVV10": -0.008, "HSE06+D3(BJ)": 0.023, "rev-vdW-DF2": 0.025, "RPBE+D3(0)": -0.03}, {"member": "a ten-atom hole (two fused rings) whose 8 rim atoms each carry one H", "note": "At the top the sheet's bonds are 0.54 Å longer in all than when it is empty. By a fit across our cases, that alone lowers RPBE+D3(0)'s value by about 0.4 eV, as the sheet isn't at its own lattice constant, so the spread here isn't that of the fully relaxed methods.", "r²SCAN+rVV10": 0.281, "HSE06+D3(BJ)": 0.375, "rev-vdW-DF2": 0.188, "RPBE+D3(0)": -0.01}, {"member": "a 13-atom hole (the three rings about one B) whose 9 rim atoms each carry one H", "note": "There is no barrier to give, as no path gave a reliable top. On the quicker settings the roughly relaxed images of one rise to about -0.07 eV from the free gas, though they may have skipped a higher point, or lie over a lower way."}, {"member": "a 16-atom hole (four rings, fused as in pyrene) whose 10 rim atoms each carry one H", "note": "There is no barrier to give, as no path gave a reliable top. On the quicker settings the roughly relaxed images of one rise to about -0.08 eV from the free gas, though they may have skipped a higher point, or lie over a lower way."}, {"member": "a triangular 16-atom hole (ten B and six N) whose 12 rim atoms are replaced by O", "note": "In r²SCAN+rVV10 the path's images show no hump of over 0.02 eV, so no saddle was climbed."}], "agreement": {"margin": 0.05, "all methods": {"on_each_member's_sign": {"agree": 2, "disagree": 0, "too_close_to_tell": 2}, "on_each_pair's_order": {"agree": 5, "disagree": 0, "too_close_to_tell": 1}}, "HSE06+D3(BJ) against r²SCAN+rVV10": {"on_each_member's_sign": {"agree": 3, "disagree": 0, "too_close_to_tell": 1}, "on_each_pair's_order": {"agree": 6, "disagree": 0}, "mean_difference": 0.0737, "mean_absolute_difference_as_percent_of_the_mean_size": 6.5, "mean_absolute_difference_in_changes_between_members_as_percent_of_their_mean_size": 2.7}, "rev-vdW-DF2 against r²SCAN+rVV10": {"on_each_member's_sign": {"agree": 3, "disagree": 0, "too_close_to_tell": 1}, "on_each_pair's_order": {"agree": 6, "disagree": 0}, "mean_difference": -0.065, "mean_absolute_difference_as_percent_of_the_mean_size": 7.1, "mean_absolute_difference_in_changes_between_members_as_percent_of_their_mean_size": 7.5}, "RPBE+D3(0) against r²SCAN+rVV10": {"on_each_member's_sign": {"agree": 2, "disagree": 0, "too_close_to_tell": 2}, "on_each_pair's_order": {"agree": 5, "disagree": 0, "too_close_to_tell": 1}, "mean_difference": -0.118, "mean_absolute_difference_as_percent_of_the_mean_size": 16.5, "mean_absolute_difference_in_changes_between_members_as_percent_of_their_mean_size": 18.8}}}, {"quantity": "the lowest unbonded minimum that was found at the opening before any hump of the way through, from above, over the free gas and the empty sheet (negative where it binds), in eV", "methods_and_checks": ["Plane-wave PAW DFT in VASP 6.6.1, on a neutral, free-standing sheet. r²SCAN+rVV10 (in TaS₂ and NbS₂, rev-vdW-DF2) relaxed the minima and paths, which the learned potential PET-MAD-S 1.6 proposed, and the other functionals are single points at its structures. Energies are static, with no zero-point terms. This kind missed four of its five marks against measurements, in r²SCAN+rVV10, one of them only for want of two rates. The barriers out of bilayer silica's cage for Ar, Kr and Xe are 1% under, 11% over and 22% over those that we infer from release temperatures on Ru (Zhong et al., Adv. Funct. Mater. 29, 1806583), so their rise from Ar to Xe is 57% too steep. Ten wells on graphene are 19% deeper in all than values scaled from graphite's, and neon's twice as deep. Three wells' heights are within 4%. Of twelve measured limits on rates through perfect sheets, ten are met, and for two we have no rate. We found no measured barrier for a known vacancy, boundary or hole, so those are unchecked. The search can miss a lower path or minimum. Eight random cases were searched again, harder and from another seed: seven gave the same within 2 meV, and one a top 16% higher. In cells 1.8 times as large, three cases on graphene and h-BN had tops and wells within 7%. The other functionals are at the main one's lattice constant, so part of their spread is strain. In graphene and h-BN, RPBE gains about 0.8 eV for each Å by which the sheet's bonds lengthen in all, which can be most of a low barrier, and rev-vdW-DF2 a third of that. On the chalcogenides that turns the relaxations' noise into up to 0.01 eV, or all of helium's well. "], "members": [{"member": "a four-atom hole (one N and its three neighbours) whose 6 rim atoms are replaced by O", "r²SCAN+rVV10": -0.34, "HSE06+D3(BJ)": -0.31, "rev-vdW-DF2": -0.3, "RPBE+D3(0)": -0.3}, {"member": "a six-atom hole (one ring) whose 6 rim atoms each carry one H", "r²SCAN+rVV10": -0.219, "HSE06+D3(BJ)": -0.214, "rev-vdW-DF2": -0.2, "RPBE+D3(0)": -0.231}, {"member": "a triangular nine-atom hole (six B and three N) whose 9 rim atoms each carry one H", "r²SCAN+rVV10": -0.34, "HSE06+D3(BJ)": -0.36, "rev-vdW-DF2": -0.33, "RPBE+D3(0)": -0.36}, {"member": "a ten-atom hole (two fused rings) whose 8 rim atoms each carry one H", "r²SCAN+rVV10": -0.25, "HSE06+D3(BJ)": -0.237, "rev-vdW-DF2": -0.255, "RPBE+D3(0)": -0.3}, {"member": "a 13-atom hole (the three rings about one B) whose 9 rim atoms each carry one H", "r²SCAN+rVV10": -0.32, "HSE06+D3(BJ)": -0.32, "rev-vdW-DF2": -0.3, "RPBE+D3(0)": -0.34}, {"member": "a 16-atom hole (four rings, fused as in pyrene) whose 10 rim atoms each carry one H", "r²SCAN+rVV10": -0.31, "HSE06+D3(BJ)": -0.31, "rev-vdW-DF2": -0.3, "RPBE+D3(0)": -0.34}, {"member": "a triangular 16-atom hole (ten B and six N) whose 12 rim atoms are replaced by O", "r²SCAN+rVV10": -0.265, "HSE06+D3(BJ)": -0.243, "rev-vdW-DF2": -0.245, "RPBE+D3(0)": -0.259}], "agreement": {"margin": 0.02, "all methods": {"on_each_member's_sign": {"agree": 7, "disagree": 0}, "on_each_pair's_order": {"agree": 13, "disagree": 1, "too_close_to_tell": 7}}, "HSE06+D3(BJ) against r²SCAN+rVV10": {"on_each_member's_sign": {"agree": 7, "disagree": 0}, "on_each_pair's_order": {"agree": 15, "disagree": 0, "too_close_to_tell": 6}, "mean_difference": 0.00714, "mean_absolute_difference_as_percent_of_the_mean_size": 4.4, "mean_absolute_difference_in_changes_between_members_as_percent_of_their_mean_size": 34.6}, "rev-vdW-DF2 against r²SCAN+rVV10": {"on_each_member's_sign": {"agree": 7, "disagree": 0}, "on_each_pair's_order": {"agree": 15, "disagree": 0, "too_close_to_tell": 6}, "mean_difference": 0.0163, "mean_absolute_difference_as_percent_of_the_mean_size": 6.1, "mean_absolute_difference_in_changes_between_members_as_percent_of_their_mean_size": 27.6}, "RPBE+D3(0) against r²SCAN+rVV10": {"on_each_member's_sign": {"agree": 7, "disagree": 0}, "on_each_pair's_order": {"agree": 13, "disagree": 1, "too_close_to_tell": 7}, "mean_difference": -0.0123, "mean_absolute_difference_as_percent_of_the_mean_size": 8.7, "mean_absolute_difference_in_changes_between_members_as_percent_of_their_mean_size": 58.5}}}]}